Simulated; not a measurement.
{"formula": "Rb2BaSrCl6", "space_group": "P2_1/c", "property": "relaxed structure and formation energy", "method": {"name": "r²SCAN+rVV10", "program": "dft"}, "notes": ["A learned potential took the relaxation's first steps, and DFT finished it. No distortion of lower symmetry was looked for, except any that an order of spins or orbitals brings, so the crystal may be unstable against one.", "The hull is built from a list of measured and predicted phases of these elements, in the same method. Most of those were relaxed by a learned potential and then loosely by DFT, which in a few left the potential's cell as it was.", "A label such as Cl1 counts that element's sites, in the structure's order.", "The formation energy is relative to bcc Rb, bcc Ba, fcc Sr (ferromagnetic in r²SCAN+rVV10, unlike the real metal; the moments lower that metal by about 8 meV per Sr atom) and Cl₂ molecules.", "Our list of phases has no other structure of this formula, so none was compared.", "The gap of a halide in r²SCAN+rVV10 is typically 25 to 35% too narrow, by our tests."], "values": {"formation_energy_eV_per_atom": -2.655, "energy_above_hull_meV_per_atom": 56, "cohesive_energy_eV_per_atom": 4.03, "band_gap_eV": 5.93, "gap_is_direct": true, "least_direct_gap_eV": 5.93, "density_g_per_cm3": 2.94, "volume_Å3_per_atom": 34.41, "magnetic_order": "none", "dimensions_of_bonding": 3, "is_polar": false, "nearest_neighbours_Å": {"Sr–Cl": 2.87, "Ba–Cl": 3.03, "Rb–Cl": 3.24}, "neighbours": {"Rb": "8 Cl (6 at 3.24 to 3.51 and 2 at 3.97 Å) [1 more Cl at 4.69 Å]", "Ba": "6 Cl (4 at 3.03 and 2 at 3.04 Å) [BaCl₆ octahedron, angles 87 to 93°]", "Sr": "6 Cl (4 at 2.87 and 2 at 2.88 Å) [SrCl₆ octahedron]", "Cl1": "1 Sr at 2.87 Å, 1 Ba at 3.03 Å and 2 Rb at 3.24 and 3.27 Å", "Cl2": "1 Sr at 2.87 Å, 1 Ba at 3.03 Å and 3 Rb (1 at 3.27, 1 at 3.51 and 1 at 3.97 Å)", "Cl3": "1 Sr at 2.88 Å, 1 Ba at 3.04 Å and 3 Rb (1 at 3.28, 1 at 3.49 and 1 at 3.97 Å)"}, "lowest_mixture_of_other_formulas": [{"formula": "Rb2BaCl4", "space_group": "I-42d", "share_of_atoms": 0.525, "formation_energy_eV_per_atom": -2.602, "structure_is_from": "the Materials Project"}, {"formula": "RbSr2Cl5", "space_group": "P2_1/c", "share_of_atoms": 0.4, "formation_energy_eV_per_atom": -2.795, "structure_is_from": "the Materials Project"}, {"formula": "BaCl2", "space_group": "Pnma", "share_of_atoms": 0.075, "formation_energy_eV_per_atom": -3.03, "structure_is_from": "the Materials Project"}], "energy_above_that_mixture_meV_per_atom": 56}, "structure": {"cell": {"a": 7.641, "b": 8.171, "c": 13.389, "beta": 124.6}, "sites": [["Rb", "4e", 0.2786, 0.0767, 0.7502], ["Ba", "2a", 0, 0, 0], ["Sr", "2d", 0.5, 0, 0.5], ["Cl", "4e", 0.1316, 0.0498, 0.2581], ["Cl", "4e", 0.2606, 0.69, 0.0629], ["Cl", "4e", 0.3843, 0.204, 0.0663]], "relaxed_in": "r²SCAN+rVV10", "before_relaxation": {"source": "a calculated one from the Alexandria database", "space_group": "P2_1/c", "cell": {"a": 7.909, "b": 8.258, "c": 13.698, "beta": 124.94}, "sites": [["Rb", "4e", 0.2741, 0.0648, 0.75], ["Ba", "2a", 0, 0, 0], ["Sr", "2d", 0.5, 0, 0.5], ["Cl", "4e", 0.1367, 0.05, 0.2584], ["Cl", "4e", 0.2722, 0.6984, 0.063], ["Cl", "4e", 0.3728, 0.212, 0.0662]]}}, "notes_on_the_results": {"notes": ["Through its 6 Cl, Ba shares corners with 6 Sr. Through its 6 Cl, Sr shares corners with 6 Ba. That count leaves out Rb.", "No moments survive from a start with parallel spins.", "The band gap is direct, at Γ. The valence bands are as high at the zone-boundary point k = (0.5, 0, 0), to within 0.01 eV. Here k is in the reciprocal axes of the conventional cell."], "on_the_method": {"known_error": "On compounds with a large volume per atom in our tests, it missed measured formation enthalpies by 0.06 eV per atom and volumes by 1.7% on average. Its competing phases and elements may have used any of our builds. Put on one zero, their energies agreed within 0.13 meV per atom in nine of ten, but about one magnetic run in fifty ended in another state."}}, "run_times": {"relaxation_and_ground_state": ["The learned potential PET-MAD, first guess at the structure, which DFT may not use (20 atoms): 10 s on 4 vCPUs (Intel Xeon).", "r²SCAN+rVV10 single point, 2 runs (20 atoms): 13 s (60 k-points) and 14 s (18 k-points, spin-polarised) on 16 vCPUs (Intel Xeon).", "r²SCAN+rVV10 relaxation (20 atoms, 18 k-points, 6 steps): 21 s on 16 vCPUs (Intel Xeon).", "r²SCAN+rVV10 single point with band energies, 2 runs (20 atoms, 18 k-points): 13 s (bands at 19 k-points) and 18 s (bands at 46 k-points) on 16 vCPUs (Intel Xeon).", "Together these used 22 vCPU-minutes."]}}